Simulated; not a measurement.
{"formula": "H2SI2", "space_group": "P2_1/c", "property": "electric field gradients and quadrupole couplings", "method": {"name": "r²SCAN+rVV10", "program": "dft", "known_error": "In our tests on 74 crystals, 83 quadrupole couplings of various elements lay typically 10% from the measured ones, and within 25% four times in five, though small ones can be far off."}, "notes": ["The gradients are for atoms at rest. Vzz is the tensor's principal value of largest size. A coupling is the size of eQVzz/h, for the isotope's tabulated quadrupole moment Q (Stone, IAEA, INDC(NDS)-0833, 2021). A site's number counts its element's sites in the structure's order.", "Spin–orbit coupling is left out, which can move the gradients at and beside I. In our tests it moved some heavy elements' by next to nothing, and Bi's in Bi₂Se₃ by over half.", "Our tests had no ²H.", "The remaining notes are on the crystal's structure and ground state.", "With spin–orbit coupling a gap in r²SCAN+rVV10 is usually too narrow, so it needn't be nearer the real one than the gap without."], "caution": "Some of these results are doubtful; see the notes after them.", "structure": {"cell": {"a": 6.144, "b": 8.152, "c": 10.655, "beta": 101.27}, "sites": [["H", "4e", 0.1118, 0.1315, 0.3418], ["H", "4e", 0.3036, 0.1857, 0.9116], ["S", "4e", 0.2536, 0.1636, 0.4532], ["I", "4e", 0.0773, 0.7202, 0.4211], ["I", "4e", 0.3994, 0.5902, 0.2911]], "relaxed_in": "r²SCAN+rVV10", "starting_structure": "a guess, made by putting other elements into another crystal's structure, and relaxing or resizing it with learned potentials"}, "values": {"sites": {"H1": {"Vzz_1e21_V_per_m2": 2.0, "asymmetry": 0.08, "isotope": "2H", "quadrupole_coupling_size_MHz": 0.138, "highest_NQR_line_MHz": 0.106}, "H2": {"Vzz_1e21_V_per_m2": 1.84, "asymmetry": 0.09, "isotope": "2H", "quadrupole_coupling_size_MHz": 0.127, "highest_NQR_line_MHz": 0.098}, "S": {"Vzz_1e21_V_per_m2": 12.2, "asymmetry": 0.92, "isotope": "33S", "quadrupole_coupling_size_MHz": 20.4, "highest_NQR_line_MHz": 11.6}, "I1": {"Vzz_1e21_V_per_m2": 148, "asymmetry": 0.02, "Vzz_axis": "along its bonds to I and S", "isotope": "127I", "quadrupole_coupling_size_MHz": 2455, "highest_NQR_line_MHz": 736}, "I2": {"Vzz_1e21_V_per_m2": 89.6, "asymmetry": 0.07, "Vzz_axis": "towards a neighbouring I", "isotope": "127I", "quadrupole_coupling_size_MHz": 1491, "highest_NQR_line_MHz": 447}}}, "ground_state": {"method": "r²SCAN+rVV10", "program": "dft", "energy_above_hull_meV_per_atom": 2, "magnetic_order": "none"}, "notes_on_the_results": {"notes": ["By Löwdin's projections, I1's p orbital along the axis of Vzz holds 1.04 electrons, and the two across it 1.97 each on average; I2's p orbital along the axis of Vzz holds 1.33 electrons, and the two across it 1.95 each on average. These counts move charge from anions to cations, so they compare only between sites with like neighbours, and to about 0.03 electron. In our tests such counts followed large changes of a gradient, but not always those of about 10%.", "Where the asymmetry is near 1, Vzz's sign and axis say little.", "The remaining notes are on the crystal's structure and ground state.", "The crystal's relaxation moved far from the starting structure.", "In our tests on crystals of molecules, so narrow a gap in r²SCAN+rVV10 was typically 25 to 40% narrower than HSE06's, which may itself be too narrow."]}, "run_times": {"this_property": ["r²SCAN+rVV10 single point with electric field gradients (20 atoms, 72 k-points): 20 s on 16 vCPUs (Intel Xeon).", "r²SCAN+rVV10 single point (20 atoms, 72 k-points): 16 s on 16 vCPUs (Intel Xeon).", "Together these used 9.6 vCPU-minutes."]}}